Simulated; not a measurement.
{"property": "capture of carriers at a defect's level", "host": "β-Si₃N₄", "formula": "Si3N4", "space_group": "P6_3/m", "defect": "Y on a site of Si", "symbol": "Y_Si", "level": "(0/-1)", "series": ["Capture at the levels of Y_Si in β-Si₃N₄", "Capture at the (0/-1) level of Y_Si in β-Si₃N₄, alone and with a neighbouring defect", "Capture at the (0/-1) level of defects on a site of Si in β-Si₃N₄", "Capture at the (0/-1) level of Y on a cation's site, in several hosts"], "method": "Every value is calculated by DFT, and not measured, in our plane-wave PAW DFT code. Each is under its method's name: the screened hybrid HSE06; DD-r²SCAN, which is r²SCAN with a share of 1/ε∞ = 0.248 of unscreened exact exchange; the middle-range hybrid HISS; or plain r²SCAN, whose gap is too narrow. The cell has 168 sites, on r²SCAN's lattice, with one mean-value k-point and smooth cutoffs centred on 480 eV (HSE06 and HISS) and 510 eV (DD-r²SCAN and r²SCAN). Each charge's start came from a search of many sites, shapes and spins in r²SCAN and HSE06. HSE06 relaxed those starts. To find two states that a downhill path joins, one charge's structure is then given the other charge and relaxed. Each method relaxed both states at those spins, and followed each along the line through the minima, with closed shells kept unpolarised. Lower electronic states were searched for at both minima's structures, and not at the other points. The points take a looser SCF tolerance than the default, which moved a test's energy by under 0.2 meV. Where the carrier leaves its orbital on the defect, the difference of the two curves is extended as a straight line. Levels have Kumagai and Oba's correction (Phys. Rev. B 89, 195205), and count from that method's own band edges. The ions beyond the cell are added, as a second vibration that a point charge displaces, to the relaxation energies, Huang–Rhys factors, light, barriers and cross-sections. Cross-sections follow Alkauskas, Yan and Van de Walle (Phys. Rev. B 90, 075202), on each method's anharmonic curves. All take HSE06's electron–phonon coupling with the bands within 26 meV of the edge, uncorrected for the cell's charge, and a point charge's Sommerfeld factor at HSE06's harmonic mean mass. That analysis is by our own code. There is no spin–orbit coupling, dispersion term, vibrational entropy or narrowing of the gap by vibrations.", "lab_check": {"result": "This kind missed most of the marks that were set before it was compared with measurements. Only its levels passed. The figures are HSE06's, mostly for Si, Ge and GaN, and no gate oxide or silicon nitride was checked.", "levels": "Passed in HSE06 and DD-r²SCAN, and missed in the other two. 55 of 57 were found, and missed by 0.13 eV on average (10% of the gap), and by up to 0.67. DD-r²SCAN's missed by 0.13, HISS's by 0.18 and r²SCAN's by 0.28. Differences within a host missed by 0.14 eV, which is 90% of their mean size, though those over 0.2 eV had the right sign in 93% of pairs. The only three in oxides (Ga₂O₃ and ZnO) were all about 0.4 eV too shallow (34 to 71% of their depth). HSE06's gaps of GaN and AlN are 8% too narrow, and the other hybrids' 5 to 16% too wide. Oxides' gaps may be further off.", "relaxation_energies": "Missed. 20 were too large by 0.17 eV on average (53% of the measured mean), as an offset and not a factor, and the other hybrids' were larger still. In GaN about 0.07 eV of that comes from how the measured ones are defined. Changes within a host were good to 28%, and those over 0.1 eV had the right sign in 96% of pairs. Ten phonon energies were 37% too low, largely as they leave out the ions beyond the cell.", "light": "Missed. All 16 energies were too low, by 0.45 eV on average (17%; DD-r²SCAN's missed by 12% and HISS's by 11%) and by up to 1.3 in ZnO, though changes over 0.2 eV within a host all had the right sign. Ten widths in GaN were within 11% on average, but their order was unreliable.", "cross_sections": "Missed badly. 30 of 44 got a value. The 16 that release under three times their relaxation energy were off by a median factor of 10, and by up to 10⁵. The other 14 were off by a median factor of about 6,000, and by up to 10¹⁰ or more, nearly all too low, as were all 7 at attractive centres.", "barriers": "Missed. The cross-sections' own had a value for only 11, which missed by 0.02 eV on average, or as much as their size. Of the 16 classical barriers on the curves, 8 were under 0.1 eV, and the rest were 0.12 to 2.3 eV. So a high barrier or a small cross-section here doesn't show that the real capture is slow."}, "known_error": "A random sample, of 69 levels of 25 defects, was repeated in HSE06 in a cell about twice as large, at one k-point. In gaps over 2 eV the levels moved by 0.3% of the gap on average, the relaxation energies by 1.5% of their mean and the barriers by 5% of theirs. In narrower gaps those were 1.3%, 7% and 27%, the last mostly in a few cases. Cross-sections typically moved under twofold, but at worst by over 10⁵ (in Ge). By the later, fuller set of those repeats, about one in nine distances between the minima, and one in seven Huang–Rhys factors, moved by 10% or more. Searching 26 crossings in all coordinates changed their barriers by about 20% of their mean, and lowered 5 by over 0.1 eV. In a small cell, VASP's HSE06 repeated 172 sums of the two relaxation energies to 0.3% of their mean in the wider gaps, and to 0.5% in the narrower. In one more it ended in another electronic state, and was 55% higher. A barrier that rests on an extended curve is rough. Searching 47 defects again, with three times the random moves, found a state that was over 0.1 eV lower at 5 of their 154 stable charges (3%), all in oxides.", "definitions": "Q is the mass-weighted distance along the straight line from the higher charge's minimum (x = 0) to the lower's (x = 1). A charge's relaxation energy is its energy at the other's structure above its own minimum. Its phonon energy is from the cell's curvature along Q about that minimum, and its Huang–Rhys factor counts the phonons in its relaxation. A barrier on the curves is the least classical energy at which the two states meet, with the carrier at its band's edge. Tunnelling or a crossing off the line can make a real activation energy far lower, and a repulsive centre's field adds to it. Marcus's is (released − λ)²/4λ, for the mean relaxation energy λ, where the two are within twofold. A capture is inverted if it releases more than the final charge's relaxation energy. Light's energies are vertical ones, between the level and that band's edge. They're given where they lie in the gap and both charges keep the carrier on the defect, and don't show that it glows. A width is at half height, for a Gaussian. It takes one vibration along the line for all those in the cell, and so is narrower than they would give wherever soft and stiff ones both take part. A cross-section is for direct capture by many phonons alone, into one final structure, and is the coefficient over √(3kT/m), with the density-of-states mass. It leaves out capture through excited or hydrogen-like states, other vibrations, Auger capture and light, so a real one can be far larger. The carrier is taken to be in its band, though many oxides trap holes by themselves. A host's atom between the sites, with an empty site beside it, has sometimes just swung aside by about 1 Å, with its bonds whole. A small v is a vacancy.", "band_gap_eV": {"HSE06": 5.77, "DD-r²SCAN": 6.95, "HISS": 6.62, "r²SCAN": 4.99}, "level_above_valence_band_eV": {"HSE06": 0.64, "DD-r²SCAN": 1.2, "HISS": 1.06, "r²SCAN": 0.2}, "distance_between_the_minima_u½Å": {"HSE06": 1.08, "DD-r²SCAN": 1.13, "HISS": 1.16, "r²SCAN": 0.87}, "longest_move_of_an_atom_Å": {"HSE06": 0.11, "DD-r²SCAN": 0.11, "HISS": 0.11, "r²SCAN": 0.08}, "part_of_each_relaxation_energy_from_ions_beyond_the_cell_eV": 0.21, "states": [{"charge": 0, "net_spin_μB": 1, "structure_in_HSE06": "One Y lies on a 4-fold site of Si, with 5 N at 2.08 to 2.84 Å.", "relaxation_is_a_rough_one_from_an_extended_curve_in": "HSE06 and r²SCAN", "relaxation_energy_eV": {"HSE06": 0.67, "DD-r²SCAN": 0.79, "HISS": 0.86, "r²SCAN": 0.5}, "phonon_energy_meV": {"HSE06": 59, "DD-r²SCAN": 63, "HISS": 64, "r²SCAN": 50}, "Huang_Rhys_factor": {"HSE06": 9.4, "DD-r²SCAN": 11.0, "HISS": 12.0, "r²SCAN": 7.6}}, {"charge": -1, "net_spin_μB": 0, "structure_in_HSE06": "One Y lies on a 4-fold site of Si, with 5 N at 2.10 to 2.83 Å.", "relaxation_energy_eV": {"HSE06": 0.82, "DD-r²SCAN": 0.93, "HISS": 0.98, "r²SCAN": 0.61}, "phonon_energy_meV": {"HSE06": 68, "DD-r²SCAN": 71, "HISS": 72, "r²SCAN": 68}, "Huang_Rhys_factor": {"HSE06": 11.0, "DD-r²SCAN": 12.0, "HISS": 12.0, "r²SCAN": 7.5}}], "electron_capture": {"reaction": "Y_Si(0) + e⁻ → Y_Si(-1)", "centre": "neutral", "energy_released_eV": {"HSE06": 5.13, "DD-r²SCAN": 5.75, "HISS": 5.56, "r²SCAN": 4.79}, "barrier_on_the_curves_eV": {"HSE06": "over 2.5", "DD-r²SCAN": "over 2.5", "HISS": "over 2.5", "r²SCAN": "over 2.5"}, "Marcus's_barrier_eV": {"HSE06": "over 2.5", "DD-r²SCAN": "over 2.5", "HISS": "over 2.5", "r²SCAN": "over 2.5"}, "emitted_light_eV": {"HSE06": 4.31, "DD-r²SCAN": 4.83, "HISS": 4.58, "r²SCAN": 4.18}, "its_width_at_0_K_eV": {"HSE06": 0.63, "DD-r²SCAN": 0.66, "HISS": 0.67, "r²SCAN": 0.59}, "absorbed_light_that_frees_the_carrier_eV": {"DD-r²SCAN": 6.54, "HISS": 6.43}, "doubts_on_the_cross_section": "In HSE06 the capture releases over three times its relaxation energy, where one vibration gives far too little, and other routes usually take over. The coupling along the line is very weak, as it is where symmetry forbids it, so other vibrations, or a band just past the edge, may carry the capture.", "direct_multiphonon_cross_section_at_300_K_cm²": {"HSE06": "under 1e-24", "DD-r²SCAN": "under 1e-24", "HISS": "under 1e-24", "r²SCAN": "under 1e-24"}, "in_HSE06": {"coupling_eV_per_u½Å": 0.0013, "coupling_taken_at": "Y_Si(0)", "Sommerfeld_factor_at_300_K": 1.0}}, "hole_capture": {"reaction": "Y_Si(-1) + h⁺ → Y_Si(0)", "centre": "attractive", "energy_released_eV": {"HSE06": 0.64, "DD-r²SCAN": 1.2, "HISS": 1.06, "r²SCAN": 0.2}, "barrier_rests_on_an_extended_curve_in": "HSE06, DD-r²SCAN, HISS and r²SCAN", "barrier_on_the_curves_eV": {"HSE06": 0.0, "DD-r²SCAN": 0.07, "HISS": 0.01, "r²SCAN": 0.05}, "Marcus's_barrier_eV": {"HSE06": 0.0, "DD-r²SCAN": 0.03, "HISS": 0.01, "r²SCAN": 0.06}, "emitted_light_eV": {"DD-r²SCAN": 0.41, "HISS": 0.2}, "absorbed_light_that_frees_the_carrier_eV": {"HSE06": 1.45, "DD-r²SCAN": 2.12, "HISS": 2.04, "r²SCAN": 0.81}, "doubts_on_the_cross_section": "A value over 4.2e-14 cm² passes what s-wave scattering allows at 300 K, so it only shows that the capture is very fast.", "direct_multiphonon_cross_section_at_300_K_cm²": {"HSE06": 9.3e-14, "DD-r²SCAN": 3.5e-14, "HISS": 8e-14, "r²SCAN": 1.7e-14}, "its_range_among_the_hybrids_in_decades": 0.4, "in_HSE06": {"coupling_eV_per_u½Å": 0.04, "coupling_taken_at": "Y_Si(0)", "Sommerfeld_factor_at_300_K": 21.0, "coefficient_at_300_K_cm³_per_s": 1.1e-06, "cross_section_cm²": {"150 K": 1.9e-13, "450 K": 5.8e-14}, "its_activation_energy_near_300_K_eV": -0.03}}, "agreement_between_methods": {"the_level_lies": {"in the gap's lower half": "HSE06, DD-r²SCAN, HISS and r²SCAN"}, "the_lower_barrier_on_the_curves_is": {"the hole's": "HSE06, DD-r²SCAN, HISS and r²SCAN"}, "the_electron's_capture_is": {"inverted": "HSE06, DD-r²SCAN, HISS and r²SCAN"}, "the_hole's_capture_is": {"not inverted": "HSE06 and r²SCAN", "inverted": "DD-r²SCAN and HISS"}, "range_of_λ_among_the_hybrids_as_percent_of_its_mean": 21}, "atoms_in_HSE06": {"orbital_that_takes_the_carrier": "By Löwdin's projections at x = 0.5 and one k-point, which can make like atoms differ, it has 53% on N4 (mostly p), 10% on N8 (mostly p) and 9% on N7 (mostly p), and 6% on the half of the atoms that is furthest from the defect.", "bonds_and_near_distances_that_change_most_Å_from_0_to_-1": ["Si3–N4 1.728 → 1.648", "Si2–N4 1.727 → 1.650", "N4–Y1 2.172 → 2.107", "N5–Si2 1.750 → 1.781", "N6–Y1 3.138 → 3.163", "Si1–N8 1.779 → 1.753"], "columns": "atom | place at x = 0, in Å from the defect's middle | move to x = 1, in Å | moments at x = 0 and 1, in μB | Bader charges likewise", "nearest_atoms": ["Y1 | 0.00 0.00 0.00 | -0.03 0.03 0.00 | 0.01 0.00 | 2.06 2.05", "N1 | 0.09 -1.01 -1.82 | -0.02 0.01 -0.01 | 0.01 0.00 | -2.28 -2.29", "N2 | 0.09 -1.01 1.82 | -0.02 0.01 0.01 | 0.01 0.00 | -2.28 -2.29", "N3 | 1.66 1.31 0.00 | 0.01 -0.01 0.00 | 0.00 0.00 | -2.29 -2.29", "N4 | -1.60 1.47 0.01 | 0.02 -0.02 0.00 | 0.58 0.00 | -1.78 -2.29", "N5 | -2.60 -1.15 0.00 | 0.00 0.00 0.00 | 0.00 0.00 | -2.39 -2.39", "Si1 | 0.12 0.12 3.02 | -0.02 0.01 0.01 | 0.01 0.00 | 3.19 3.19", "Si2 | -3.05 0.54 0.01 | 0.07 0.05 0.00 | 0.03 0.00 | 3.19 3.19", "N6 | 1.11 -2.94 0.00 | 0.00 0.01 0.00 | 0.00 0.00 | -2.38 -2.38", "N7 | -1.28 1.19 -2.81 | 0.00 0.00 -0.10 | 0.08 0.00 | -2.32 -2.39", "N8 | -1.28 1.19 2.81 | 0.00 0.00 0.10 | 0.09 0.00 | -2.32 -2.39", "Si3 | -1.15 3.14 0.00 | 0.00 -0.10 0.00 | 0.04 0.00 | 3.20 3.20"]}, "curves_in_HSE06": {"columns": "x | Q in u½Å | the cell's energy in eV above its own minimum, of Y_Si(0) | of Y_Si(-1). Brackets mark a point that the curve leaves out, as one charge's electrons are changing their state there or before it, and a dash one that wasn't obtained.", "points": ["-2.34 | -2.52 | 2.590 | 6.056", "-1.70 | -1.83 | 1.393 | 4.105", "-1.11 | -1.20 | 0.598 | 2.580", "-0.54 | -0.58 | 0.143 | 1.419", "0.00 | 0.00 | 0.000 | 0.613", "0.25 | 0.27 | 0.030 | 0.350", "0.50 | 0.54 | 0.118 | 0.157", "0.75 | 0.81 | 0.258 | 0.040", "1.00 | 1.08 | (0.415) | 0.000", "1.47 | 1.58 | (0.576) | 0.147", "1.95 | 2.09 | – | 0.610", "2.42 | 2.60 | – | 1.411", "2.91 | 3.13 | – | 2.613"]}, "host_crystal": {"primitive_cell_Å": ["0.0000 0.0000 -2.9061", "3.8027 -6.5865 0.0000", "-7.6055 0.0000 0.0000"], "supercell_matrix": [[0, 2, 1], [0, 1, -1], [-4, -1, 0]], "nearest_image_Å": 13.2, "means_over_directions_in_r²SCAN": {"optical_permittivity": 4.02, "static_permittivity": 7.75, "mean_longitudinal_optical_phonon_meV": 130}, "masses_of_one_band_and_valley_in_HSE06": {"electron": {"density_of_states": 0.71, "harmonic_mean": 0.47}, "hole": {"density_of_states": 1.0, "harmonic_mean": 0.96}}}, "run_times": ["HSE06 relaxation and search for lower electronic states in our DFT code, 3 runs (168 atoms): 15 to 26 s each on one H200.", "HSE06 in our DFT code: both charges' relaxations, the points of both curves, and the searches for lower electronic states (168 atoms): 125 s on one H100.", "HSE06 relaxation of the perfect supercell, and band edges in the primitive cell, in our DFT code (168 atoms): 27 s on one H200.", "HSE06 electron–phonon couplings with the band edges in our DFT code (168 atoms): 64 s on one H200.", "DD-r²SCAN in our DFT code: both charges' relaxations, the points of both curves, and the searches for lower electronic states (168 atoms): 148 s on one H200.", "DD-r²SCAN relaxation of the perfect supercell, and band edges in the primitive cell, in our DFT code (168 atoms): 17 s on one H200.", "HISS in our DFT code: both charges' relaxations, the points of both curves, and the searches for lower electronic states (168 atoms): 171 s on one H200.", "HISS relaxation of the perfect supercell, and band edges in the primitive cell, in our DFT code (168 atoms): 37 s on one H200.", "r²SCAN in our DFT code: both charges' relaxations, the points of both curves, and the searches for lower electronic states (168 atoms): 412 s on 32 vCPUs (AMD EPYC).", "r²SCAN relaxation of the perfect supercell, and band edges in the primitive cell, in our DFT code (168 atoms): 12 s on 32 vCPUs (AMD EPYC)."]}